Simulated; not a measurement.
{"formula": "SrAuSbTe3", "space_group": "P2_1/m", "property": "band gap", "method": {"name": "HSE06, without phonons or spin–orbit coupling, but for the values that name the coupling", "program": "dft", "known_error": "In our tests on 27 semiconductors to which it gave under 1 eV, HSE06 missed the measured gap by 0.2 eV on average."}, "notes": ["HSE06's band edges were sought on its k-mesh, at points where the ground state's bands lie at or near their edges, and where its own levels pointed to a narrower gap. So a place that symmetry doesn't fix is usually taken from those bands, and is only rough.", "The change that spin–orbit coupling makes to the gap is from HSE06 made self-consistent with it.", "In our tests on 16 gaps under 4 eV, HSE06 with the coupling was 0.2 eV narrower than measured on average, and it can be 1 eV narrower in an ionic crystal.", "Coordinates of k are in the reciprocal axes of the conventional cell."], "values": {"band_gap_eV": 0.85, "gap_type": "indirect", "valence_top_at": "Γ", "conduction_bottom_at": "zone-boundary point k = (0.5, 0, 0)", "least_direct_gap_eV": 0.99, "least_direct_gap_at": "near k = (0.52, 0, −0.14)", "band_gap_with_spin_orbit_eV": 0.65, "least_direct_gap_with_spin_orbit_eV": 0.81}, "structure": {"cell": {"a": 8.84, "b": 4.407, "c": 9.753, "beta": 101.02}, "sites": [["Sr", "2e", 0.1704, 0.25, 0.2659], ["Au", "2e", 0.0691, 0.25, 0.5816], ["Sb", "2e", 0.6637, 0.25, 0.1462], ["Te", "2e", 0.1062, 0.25, 0.8808], ["Te", "2e", 0.5761, 0.25, 0.8344], ["Te", "2e", 0.7382, 0.25, 0.4718]], "relaxed_in": "r²SCAN+rVV10", "starting_structure": "a calculated one from the Alexandria database"}, "ground_state": {"method": "r²SCAN+rVV10", "program": "dft", "energy_above_hull_meV_per_atom": 88, "band_gap_eV": 0.55, "band_gap_with_spin_orbit_eV": 0.39, "magnetic_order": "none"}, "run_times": {"this_property": ["HSE06 single point with band energies (12 atoms, 48 k-points, bands at 7 k-points): 33 s on 32 vCPUs (AMD EPYC).", "HSE06 single point with band energies (12 atoms, 12 k-points, bands at 3 k-points): 14 s on 16 vCPUs (AMD EPYC).", "HSE06+SOC single point with band energies (12 atoms, 12 k-points, bands at 3 k-points): 58 s on 32 vCPUs (AMD EPYC).", "Together these used 52 vCPU-minutes."]}}